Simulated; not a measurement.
{"formula": "MnInAlTe4", "space_group": "I-4", "property": "surface energy and band edges", "of": {"face": "(1 1 0)", "terminations": ["AlTe2, with MnInTe2 at 2.20 Å beneath it as cut", "MnInTe2, with AlTe2 at 2.20 Å beneath it as cut"]}, "method": {"name": "r²SCAN+rVV10 on a slab", "program": "dft"}, "notes": ["The cut breaks 1.9 Al–Te (2.63 Å), 1.9 In–Te (2.80 Å) and 1.9 Mn–Te (2.73 Å) bonds per nm², for the two new faces together.", "The slab's two sides differ, so its energy and stress are their means, and any pair of numbers is in the order of the terminations.", "The slab is bare and stoichiometric. A learned potential (PET-OMat) chose its cut.", "The values leave out spin–orbit coupling.", "The remaining notes are on the crystal's structure and ground state.", "Without a U, the gap in r²SCAN+rVV10 of a compound with moments on an open d shell can be several times too narrow.", "With spin–orbit coupling a gap in r²SCAN+rVV10 is usually too narrow, so it needn't be nearer the real one than the gap without.", "r²SCAN+rVV10 can choose the wrong magnetic order, or give one to a crystal that really has none."], "caution": "Some of these results are doubtful; see the notes after them.", "structure": {"cell": {"a": 6.228, "c": 11.97}, "sites": [["Mn", "2a", 0, 0, 0], ["In", "2b", 0, 0, 0.5], ["Al", "2c", 0, 0.5, 0.25], ["Te", "8g", 0.2363, 0.2533, 0.8603]], "relaxed_in": "r²SCAN+rVV10", "starting_structure": "a calculated one, made by putting other elements into a structure from the Materials Project or the Crystallography Open Database and relaxing it with the learned potential PET-OMat", "slab": {"atoms": 70, "thickness_A": 22.0, "surface_cell": {"a": 7.43, "b": 14.5, "gamma": 78.0}}}, "values": {"mean_surface_energy_J_per_m2": null, "ionisation_energy_eV": null, "electron_affinity_eV": null}, "ground_state": {"method": "r²SCAN+rVV10", "program": "dft", "energy_above_hull_meV_per_atom": 0, "magnetic_order": "antiferromagnetic"}, "notes_on_the_results": {"notes": ["As cut, the slab has an electric field inside, from a polar cut or from charge that passes between its sides, and it wasn't relaxed. Another termination of this face needn't have one. Such a field tilts a slab's levels, and makes its energy depend on its thickness. So its figures are unreliable, and none is given as a value."], "on_the_method": {"known_error": "None applies, since it gives no value."}}, "run_times": {"this_property": ["The learned potential PET-OMat, first guess at the structure, which DFT may not use (14 atoms): 8 s on 4 vCPUs (AMD EPYC).", "The learned potential PET-OMat, screening and relaxations of candidate slabs, 5 runs (at most 96 atoms): from 58 s (1 face) to 4.2 min (13 faces) on 16 vCPUs, summing to 9.3 min.", "r²SCAN+rVV10 single point, 30 runs (spin-polarised): from 14 s (14 atoms, 36 k-points) to 26 min (56 atoms, 45 k-points, cell with vacuum) on 16 vCPUs, summing to 2.1 h.", "r²SCAN+rVV10 single point (84 atoms, 25 k-points, spin-polarised, cell with vacuum): 15 min on 32 vCPUs (Intel Xeon).", "r²SCAN+rVV10 relaxation in a fixed cell, 5 runs (spin-polarised, cell with vacuum): from 5.0 min (84 atoms, 4 k-points, 5 steps) to 16 min (84 atoms, 9 k-points, 6 steps) on 16 vCPUs (Intel Xeon), summing to 46 min.", "HSE06 single point with band energies (14 atoms, 18 k-points, bands at 5 k-points, spin-polarised): 92 s on 16 vCPUs (Intel Xeon).", "r²SCAN+rVV10 single point with band energies, 2 runs (spin-polarised): 28 s (14 atoms, 18 k-points, bands at 1 k-point) and 17 min (84 atoms, 4 k-points, bands at 14 k-points, cell with vacuum) on 16 vCPUs (Intel Xeon).", "HSE06 single point, 2 runs (56 atoms, spin-polarised, cell with vacuum): 2.2 min (1 k-point) and 12 min (4 k-points) on 16 vCPUs.", "Together these used 65 vCPU-hours.", "These runs were for 8 cuts of its faces together."]}}